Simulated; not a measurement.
{"step": "the O vacancy + H₂ → 2 H on its cations", "site": "a vacancy of O", "place": "2.8 Å into the amorphous Al₂O₃ from interface 1, the upper As-terminated (001) face of In₀.₅Ga₀.₅As under Al₂O₃", "stack": "Al₂O₃ on As-terminated In₀.₅Ga₀.₅As(001)", "series": ["the reactions of one O vacancy (at O132, a vacancy of O) in a stack of Al₂O₃ on As-terminated In₀.₅Ga₀.₅As(001), by the reagent", "the step the O vacancy + H₂ → 2 H on its cations, at the O vacancy of amorphous Al₂O₃ in a stack of Al₂O₃ on As-terminated In₀.₅Ga₀.₅As(001), by its depth at interface 1, the upper As-terminated (001) face of In₀.₅Ga₀.₅As under Al₂O₃"], "model": "The clean cell has 247 atoms and is 11.8 × 11.7 Å in the plane. It repeats 20 Å of In₀.₅Ga₀.₅As and 12 Å of amorphous Al₂O₃, with no vacuum. The cell is a periodic stack of 20 Å of In₀.₅Ga₀.₅As(001), at its own r²SCAN lattice in the plane, and 12 Å of amorphous Al₂O₃, of about 3.2 g/cm³. The alloy is ordered, with In and Ga in alternate planes that are normal to the interface. The channel's two faces have 13 As–Al and 4 As–H bonds, and 4 As–As between their own atoms. The film has just enough oxygen to close every shell. The learned potentials NEP89 and PET-MAD melted the film and cooled it over about 110 ps, with restraints that kept the faces' chosen bonds, the layers and a small dipole, and kept it from crystallising. It was chosen from several such quenches for a clean gap and a weak field in the channel, in r²SCAN. r²SCAN made and undid 12 defects in it, to let it settle, and relaxed its atoms and its period. A real interface has many local structures, and this is only one model. Its faces' As was allowed to bond to the film's metal but not to O, which sets a large dipole. Seven As atoms there are threefold. In HSE06 the film's bands, and probably its defects' levels with them, lie 1.7 eV lower against the channel than on a cation-terminated (001) face, and the barrier for electrons is 1.1 eV in place of 2.8. Measured barriers are nearer the latter.", "method": "Plane-wave PAW DFT in our DFT code, with waves that fade out about a cutoff of 510 eV and end at 561, the one k-point (¼, ¼, ¼) and 0.01 eV of Gaussian smearing. A model of springs sketched routes for this step, with its possible partners and the sides from which they meet. A learned potential followed those, and proposed 2 routes. The meta-GGA r²SCAN took a single point at each one's top, and relaxed the ends of each, with all atoms free in a fixed lattice. It ran a climbing-image nudged elastic band of five inner images on 1 of them. The screened hybrid HSE06 then relaxed that route's ends and band again. The values in the double range-separated hybrid HISS are single points on HSE06's structures. The values in r²SCAN+rVV10 and the GGA RPBE are single points on r²SCAN's structures. The periodic images of each stage's fitted dipole are removed by this study's own model of layered dielectrics. Every functional's start, top and end were solved with a search for lower electronic states. This is one step at one site of one model, and another mechanism can be lower. The energies have no vibrations, tunnelling or temperature.", "known_errors": "Against 10 measured activation energies of H₂'s reaction with dangling bonds and of the H's loss, with zero-point terms, HSE06 was 0.35 eV off on average (16% of their size). That missed our marks, but beat predicting no change between like cases. The others' mean misses were: HISS 0.36 eV (17%), r²SCAN 0.39 eV (18%). At the Si and Ge of a channel, its barriers counted from H₂ in the gas were on average 0.33 eV too low (21%), and its energies to free an H atom 0.48 eV too high (18%). Some of the measured barriers count from H₂ dissolved in the oxide, which could move that first error by 0.1 eV (6%) either way. Those are all in Si, SiGe, SiC or SiO₂, and no other material's, passivant's or step's energy was checked. In 162 cases drawn at random, a wider search from another seed found a top over 0.1 eV lower in r²SCAN for 11, by up to 1.05 eV (65% of its barrier). In 124 cases, VASP's r²SCAN barrier on the same structures differed by 0.01 eV on average (0.9%). A site alone was relaxed once from the clean stack's structure, with no search for lower forms. ", "notes": ["In HSE06 the program warned that an end may lie above its minimum, which would make the barrier from it too low.", "In HSE06 the path dips at least 0.09 eV under its start on that side of the top, so the barrier from that dip is higher."], "conventions": "The reaction energy is the end's less the start's. Each is this route's own local minimum, with the reactants or the products side by side, and their lowest form can lie well under it. Atoms keep their numbers in the clean stack, but for added ones and the site's own H, which follow those, and z runs across the layers. Each near atom is given in one periodic image, so a bond may cross the cell's edge. An IAO charge is an atom's charge in our DFT code's intrinsic atomic orbitals.", "bonds_in_HSE06": {"broken": ["H248–H249"], "formed": ["Al114–H249", "Al157–H248", "Al158–H248"]}, "barrier_eV": {"HSE06": 0.83, "HISS": 0.85}, "reverse_barrier_eV": {"HSE06": 1.55, "HISS": 1.76}, "reaction_energy_eV": {"HSE06": -0.72, "HISS": -0.91}, "agreement_of_the_functionals": {"spread_of_the_barrier": "0.14 eV, or 17% of HSE06's barrier", "all_give_the_reaction_energy_one_sign": true}, "paths": {"HSE06": {"distance_along_it_angstrom": [0.0, 1.31, 2.61, 4.28, 5.94, 7.35, 8.62], "uncorrected_energy_eV": [0.0, 0.02, -0.09, 0.38, 0.84, -0.65, -0.72], "lengths_angstrom": {"Al114–H249": [2.99, 2.87, 2.56, 2.11, 1.78, 1.59, 1.6], "Al157–H248": [4.44, 4.32, 4.09, 3.01, 2.08, 1.66, 1.71], "Al158–H248": [4.54, 4.52, 4.19, 3.09, 2.29, 1.68, 1.68], "H248–H249": [0.76, 0.75, 0.75, 0.76, 0.89, 2.17, 2.23]}}}, "rates": {"about": "Estimates as (kT/h) exp(−barrier/kT), with any zero-point term above, and with no entropy or tunnelling. They are for atoms that already lie as at that end, so the supply of a reactant isn't in them. A barrier under 0.15 eV has none, nor has a path with no top between its ends, or an end that is held or that lies over a dip. The isotope ratio is from the harmonic partition functions of the modes above. An error of 0.1 eV is a factor of 18 at 125 °C, and of 6 at 400 °C.", "forward at 125 °C": {"log10_per_second": {"HSE06": 2.5, "HISS": 2.2}, "spread_in_decades": 1.8, "rate_over_that_with_D_for_every_moving_H": 1.8}, "forward at 400 °C": {"log10_per_second": {"HSE06": 7.0, "HISS": 6.8}, "spread_in_decades": 1.1, "rate_over_that_with_D_for_every_moving_H": 1.8}, "reverse at 125 °C": {"log10_per_second": {"HSE06": -6.4, "HISS": -9.1}, "spread_in_decades": 3.2, "rate_over_that_with_D_for_every_moving_H": 1.4}, "reverse at 400 °C": {"log10_per_second": {"HSE06": 1.7, "HISS": 0.1}, "spread_in_decades": 1.9, "rate_over_that_with_D_for_every_moving_H": 1.4}}, "electrons_in_HSE06": {"gap of In₀.₅Ga₀.₅As, eV": 0.52, "start": {"iao_charges": {"H248": 0.02, "H249": 0.02, "Al158": 1.01, "Al114": 0.81, "Al157": 1.04}}, "top": {"iao_charges": {"H248": 0.06, "H249": -0.07, "Al158": 0.97, "Al114": 0.97, "Al157": 0.92}}, "end": {"iao_charges": {"H248": -0.25, "H249": -0.24, "Al158": 1.22, "Al114": 0.88, "Al157": 1.24}}}, "ends_in_HSE06": {"start": [{"atom": "H248", "bonds_angstrom": {"H249": 0.756}}, {"atom": "H249", "bonds_angstrom": {"H248": 0.756}}, {"atom": "Al158", "bonds_angstrom": {"O116": 1.816, "O219": 1.852, "O143": 1.885, "O198": 1.911}, "bond_angles_degrees": [81.8, 85.7, 86.6, 94.5, 127.1, 165.6]}, {"atom": "Al114", "bonds_angstrom": {"O246": 1.767, "O191": 1.852, "As102": 2.56}, "bond_angles_degrees": [88.0, 118.3, 123.9]}, {"atom": "Al157", "bonds_angstrom": {"O125": 1.851, "O168": 1.862, "O154": 1.92, "O137": 1.972}, "bond_angles_degrees": [81.9, 83.4, 90.9, 99.7, 99.7, 158.8]}], "end": [{"atom": "H248", "bonds_angstrom": {"Al158": 1.683, "Al157": 1.708}, "bond_angles_degrees": [132.4]}, {"atom": "H249", "bonds_angstrom": {"Al114": 1.602}}, {"atom": "Al158", "bonds_angstrom": {"H248": 1.683, "O116": 1.802, "O219": 1.812, "O143": 1.832, "O198": 1.921}}, {"atom": "Al114", "bonds_angstrom": {"H249": 1.602, "O246": 1.803, "O191": 1.84, "As102": 2.516}, "bond_angles_degrees": [86.4, 87.9, 90.3, 118.8, 131.8, 146.0]}, {"atom": "Al157", "bonds_angstrom": {"H248": 1.708, "O168": 1.832, "O125": 1.838, "O154": 1.854, "O137": 1.916}}]}, "near_atoms_in_HSE06_angstrom": {"start": {"H249": [0.61, 1.73, -1.05], "H248": [0.99, 1.27, -0.59], "Al114": [-1.64, -0.19, -0.57], "O191": [-1.55, 1.62, -0.16], "O229": [2.09, 0.58, 1.0], "O198": [0.86, -1.81, 0.9], "Al162": [1.46, -2.04, -0.79], "Al210": [-0.34, 2.39, 0.99], "O168": [-0.85, 1.28, 2.32], "As102": [-0.24, -1.3, -2.41], "Al157": [-2.23, 0.03, 2.21], "Al230": [1.84, -0.83, 2.0], "Al158": [-0.91, -2.37, 1.34], "O246": [-3.37, 0.02, -0.84], "O217": [1.36, 3.07, 1.23], "O116": [-1.08, -3.44, -0.11], "H105": [2.79, 1.95, -1.79], "Al171": [-3.31, 2.01, -0.73], "O143": [-0.07, -2.8, 2.98], "O125": [-1.86, -0.98, 3.72], "O154": [-3.93, -0.72, 1.74], "As99": [2.41, 2.2, -3.24], "Al192": [-1.36, 1.85, 3.94], "O219": [-2.4, -3.26, 2.0], "As104": [0.45, 3.68, -2.8], "Al223": [0.18, -4.74, -0.12], "Al189": [1.2, -4.0, 2.69], "Al213": [-4.02, -2.51, 1.81], "O139": [0.3, -5.11, 1.63], "O137": [-3.08, 1.2, 3.55], "Al138": [-3.51, -1.18, 4.43]}, "top, those over 0.1 Å from the start": {"H249": [0.0, 0.0, 0.0], "H248": [-0.58, -0.43, 0.52], "Al114": [-1.38, 0.25, -1.09], "O191": [-1.39, 1.92, -0.36], "O198": [1.02, -1.96, 0.98], "Al210": [-0.43, 2.5, 1.09], "O168": [-1.15, 1.28, 2.24], "As102": [-0.14, -1.3, -2.54], "Al157": [-2.04, -0.29, 2.0], "Al230": [1.97, -0.86, 2.03], "Al158": [-0.84, -2.49, 1.47], "O246": [-3.11, 0.13, -0.73], "H105": [2.72, 1.85, -1.76], "Al171": [-3.28, 2.11, -0.71], "O143": [-0.05, -2.72, 3.13], "O154": [-3.82, -0.74, 1.7], "Al192": [-1.55, 1.53, 4.04], "O219": [-2.37, -3.36, 2.05], "Al223": [0.22, -4.63, -0.21], "Al189": [1.25, -3.81, 2.7], "O139": [0.27, -4.86, 1.61], "O137": [-3.28, 0.97, 4.04], "Al138": [-3.55, -0.93, 4.4]}, "end, those over 0.1 Å from the start": {"H249": [-0.02, 0.19, 0.01], "H248": [-1.45, -0.98, 1.26], "Al114": [-1.28, 0.3, -0.97], "O191": [-1.44, 2.06, -0.46], "O198": [0.91, -1.88, 0.98], "Al210": [-0.35, 2.47, 0.91], "O168": [-1.0, 1.35, 2.22], "As102": [-0.21, -1.32, -2.57], "Al157": [-2.3, 0.07, 2.31], "Al158": [-0.83, -2.53, 1.46], "O246": [-3.06, 0.17, -0.66], "H105": [2.72, 1.83, -1.77], "Al171": [-3.27, 2.15, -0.75], "O143": [-0.06, -2.79, 3.1], "O139": [0.27, -4.97, 1.63]}}, "run_times": ["r²SCAN relaxation in our DFT code (247 atoms): 162 s on 16 vCPUs (AMD EPYC).", "r²SCAN single point with a search for lower states in our DFT code, 5 runs (246 to 248 atoms): 108 to 371 s each on 32 vCPUs (AMD EPYC, Intel Xeon).", "sketches of the reaction's routes from a model of springs: 4 s on 2 vCPUs (AMD EPYC).", "searches for saddles and their ends with a learned potential, and not DFT (248 atoms): 24 s on one shared H100.", "r²SCAN single point in our DFT code, 2 runs (248 atoms): 89 to 99 s each on 16 vCPUs (Intel Xeon).", "r²SCAN relaxation of a reaction's end in our DFT code, 5 runs (246 to 248 atoms): 169 to 543 s each on 16 vCPUs (AMD EPYC 9755, Intel Xeon).", "r²SCAN elastic band in our DFT code (248 atoms): 3,134 s on 32 vCPUs (Intel Xeon).", "HSE06 relaxation in our DFT code (247 atoms): 280 s on 32 vCPUs (AMD EPYC).", "HSE06 single point with a search for lower states in our DFT code (247 atoms): 54 s on one H200.", "HSE06 relaxation of a reaction's end in our DFT code, 2 runs (248 atoms): 226 to 574 s each on 32 vCPUs (AMD EPYC, Intel Xeon).", "HSE06 elastic band in our DFT code (248 atoms): 287 s on one H100.", "HSE06 single point with a search for lower states in our DFT code, 4 runs (246 to 248 atoms): 52 to 56 s each on one H100.", "HSE06 relaxation of a reaction's end in our DFT code (246 atoms): 23 s on one H100.", "HISS single point with a search for lower states in our DFT code, 4 runs (246 to 248 atoms): 69 to 92 s each on one H100.", "HISS single point with a search for lower states in our DFT code (247 atoms): 81 s on one H200.", "RPBE single point with a search for lower states in our DFT code, 5 runs (246 to 248 atoms): 78 to 251 s each on 32 vCPUs (AMD EPYC, Intel Xeon).", "r²SCAN+rVV10 single point with a search for lower states in our DFT code, 5 runs (246 to 248 atoms): 88 to 168 s each on 32 vCPUs (AMD EPYC, Intel Xeon).", "r²SCAN displacements of hydrogen in our DFT code, 3 runs (248 atoms): 495 to 818 s each on 16 vCPUs (AMD EPYC, AMD EPYC 9755)."]}